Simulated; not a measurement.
{"formula": "Ag2ScSn3Se6", "space_group": "C2/m", "property": "Bader charges", "method": {"name": "r²SCAN, with Bader's analysis of the density", "program": "our DFT code", "known_error": "In our tests on over 100 crystals, our DFT code's and VASP's mean charges of an element differed by 0.01 e in the median, and by about 0.3 e at most, in perchlorates, where our DFT code's match a calculation with all the electrons."}, "notes": ["A Bader charge is not an oxidation state: in a salt it's usually smaller, and in an alloy it also counts how the atoms share the space.", "Our own script averages the atoms' charges, and gives any maximum of the density on a bond between two like atoms of a non-metal or metalloid to those atoms.", "Electrons between the atoms, as in an electride, count as an atom's unless the density has a maximum there.", "The values leave out spin–orbit coupling."], "structure": {"cell": {"a": 7.079, "b": 12.348, "c": 7.068, "beta": 109.41}, "sites": [["Ag", "4g", 0, 0.3268, 0], ["Sc", "2a", 0, 0, 0], ["Sn", "2d", 0, 0.5, 0.5], ["Sn", "4h", 0, 0.1611, 0.5], ["Se", "4i", 0.2395, 0, 0.7574], ["Se", "8j", 0.2393, 0.156, 0.2289]], "relaxed_in": "r²SCAN", "starting_structure": "a calculated one from the Alexandria database"}, "values": {"mean_charges_e": {"Ag": 0.41, "Sc": 1.78, "Sn": 0.99, "Se": -0.93}, "mean_basin_volumes_Å3": {"Ag": 20.0, "Sc": 11.2, "Sn": 22.4, "Se": 28.8}}, "ground_state": {"method": "r²SCAN", "program": "our DFT code", "energy_above_hull_meV_per_atom": 55, "magnetic_order": "none"}, "run_times": {"this_property": ["Our DFT code, r²SCAN single point with Bader charges (12 atoms, 288 k-points): 21 s on 16 vCPUs (AMD EPYC)."]}}